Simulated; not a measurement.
{"material": "amorphous Si₀.₉Al₀.₁O₁.₁₉N₀.₅₁ on 4H-SiC", "family": "amorphous insulators on GaN and silicon carbide", "design": {"channel": "4H-SiC", "host": "Si", "guest": "Al", "share": 0.1, "nitrogen": 0.3}, "what": "one periodic stack of amorphous Si₀.₉Al₀.₁O₁.₁₉N₀.₅₁ and 4H-SiC(0001), with two interfaces", "formula": "Al4C120H24N24O56Si157", "method": "Quenched from the melt with the learned potential PET-MAD, and partly relaxed in r²SCAN with the channel's inner planes held. The barriers use this stack's line-up, HSE06 edges for the channel, and dielectric-dependent PBE0 edges for the vibrating glass. The channel is two mirrored halves, whose backs are capped with hydrogen and face each other across a gap.", "check_against_measurements": {"summary": "Barriers for holes were compared with 18 photoemission values from three groups, mostly of simple oxides on GaN. A change of insulator within one group's values was 0.63 eV off, against 1.03 eV for predicting no change, but among the metal oxides alone it was hardly better than predicting no change. Barriers for electrons failed the same check (1.6 eV off, no better than no change), and oxynitrides, the interface's own dipole and the other properties are unchecked.", "properties": {"barrier for holes": {"bar": "missed, with an error in a change of 0.63 eV, where 0.5 was allowed and predicting no change gives 1.03", "least_change_taken_as_resolved": "0.65 eV"}}, "failed": {"barrier for electrons": "an error in a change of 1.63 eV, against a bar of 0.50 and 1.60 for predicting no change"}}, "known_limit": "Against 12 measured cases on GaN and SiC, ten of this method's conduction edges were within about 0.8 eV, as often high as low. MgO's was about 3 eV too low, and that of an oxide of Al and Ti 1.5 eV too high. So a change in the barrier for electrons between insulators was no better than predicting none.", "caveats": ["By our own rule, a cell is partly crystallised if its cations' strongest Bragg peak is over half a perfect crystal's. Glassy ones have 0.15 to 0.4 of it, and some lie between.", "The hybrid's gaps of these glasses can miss those of real films by about 2 eV either way. Silica's is 9.9 eV against a measured 8.9 (Afanas'ev and Stesmans, 2000), and MgO's barriers on GaN are 2.3 eV for holes and 0.1 for electrons, against a measured 1.2 and 2.8 (Supardan and colleagues, 2019)."], "against_photoemission": "This very pair wasn't compared. In the check's SiO₂ on 4H-SiC, the insulator's conduction edge over the channel's valence edge is 0.13 eV above one group's measured value, and the barrier for holes is 0.88 eV above one group's measured value. Nitrogen moves the valence edge, and this design may miss by another amount.", "quench_ps": 13.8, "partly_crystallised": false, "strongest_bragg_peak_of_the_cations": 0.244, "barriers_ev": {"electrons": 2.263, "holes": 1.704}, "r2scan_gap_at_one_k_point_ev": 1.998, "largest_force_left_ev_angstrom": 0.039, "structure_from_learned_potential": {"lattice_angstrom": [[9.228, 5.328, 0.0], [-9.228, 5.328, 0.0], [0.0, 0.0, 44.792]], "sites_fractional": [["Si", 0.0063, 0.5001, 0.6101], ["Si", 0.1678, 0.8349, 0.6122], ["Si", 0.0011, 0.0025, 0.6137], ["Si", 0.1711, 0.3363, 0.6097], ["Si", 0.3336, 0.6672, 0.6102], ["Si", 0.3356, 0.1715, 0.6127], ["Si", 0.5063, 0.5043, 0.6109], ["Si", 0.6685, 0.8332, 0.6111], ["Si", 0.5011, 0.0027, 0.6126], ["Si", 0.6692, 0.3269, 0.6145], ["Si", 0.8349, 0.6679, 0.6143], ["Si", 0.8374, 0.1676, 0.6101], ["C", 0.1689, 0.6691, 0.5968], ["C", 0.3338, 0.0028, 0.5983], ["C", 0.1672, 0.1668, 0.5983], ["C", 0.3386, 0.5032, 0.5969], ["C", 0.5008, 0.8344, 0.5985], ["C", 0.5055, 0.335, 0.5992], ["C", 0.6723, 0.6687, 0.5971], ["C", 0.8353, 0.9999, 0.5982], ["C", 0.6681, 0.1653, 0.5974], ["C", 0.8346, 0.4993, 0.6002], ["C", 0.0002, 0.8344, 0.5996], ["C", 0.0035, 0.3333, 0.5956], ["Si", 0.167, 0.6672, 0.5551], ["Si", 0.3334, 0.0008, 0.556], ["Si", 0.1663, 0.166, 0.5558], ["Si", 0.3344, 0.5008, 0.555], ["Si", 0.5, 0.8336, 0.5557], ["Si", 0.5015, 0.3333, 0.5562], ["Si", 0.6682, 0.6669, 0.5554], ["Si", 0.8339, 0.9999, 0.5557], ["Si", 0.6664, 0.1666, 0.5556], ["Si", 0.8327, 0.4996, 0.5565], ["Si", 0.9996, 0.8334, 0.5564], ["Si", 0.0004, 0.3332, 0.5546], ["C", 0.1667, 0.5, 0.5417], ["C", 0.3333, 0.8333, 0.5417], ["C", 0.1667, 1.0, 0.5417], ["C", 0.3333, 0.3333, 0.5417], ["C", 0.5, 0.6667, 0.5417], ["C", 0.5, 0.1667, 0.5417], ["C", 0.6667, 0.5, 0.5417], ["C", 0.8333, 0.8333, 0.5417], ["C", 0.6667, 1.0, 0.5417], ["C", 0.8333, 0.3333, 0.5417], ["C", 0.0, 0.6667, 0.5417], ["C", 0.0, 0.1667, 0.5417], ["Si", 0.1667, 0.5, 0.4994], ["Si", 0.3333, 0.8333, 0.4994], ["Si", 0.1667, 1.0, 0.4994], ["Si", 0.3333, 0.3333, 0.4994], ["Si", 0.5, 0.6667, 0.4994], ["Si", 0.5, 0.1667, 0.4994], ["Si", 0.6667, 0.5, 0.4994], ["Si", 0.8333, 0.8333, 0.4994], ["Si", 0.6667, 1.0, 0.4994], ["Si", 0.8333, 0.3333, 0.4994], ["Si", 0.0, 0.6667, 0.4994], ["Si", 0.0, 0.1667, 0.4994], ["C", 0.1667, 0.6667, 0.4853], ["C", 0.3333, 0.0, 0.4853], ["C", 0.1667, 0.1667, 0.4853], ["C", 0.3333, 0.5, 0.4853], ["C", 0.5, 0.8333, 0.4853], ["C", 0.5, 0.3333, 0.4853], ["C", 0.6667, 0.6667, 0.4853], ["C", 0.8333, 0.0, 0.4853], ["C", 0.6667, 0.1667, 0.4853], ["C", 0.8333, 0.5, 0.4853], ["C", 0.0, 0.8333, 0.4853], ["C", 0.0, 0.3333, 0.4853], ["Si", 0.1667, 0.6667, 0.4432], ["Si", 0.3333, 0.0, 0.4432], ["Si", 0.1667, 0.1667, 0.4432], ["Si", 0.3333, 0.5, 0.4432], ["Si", 0.5, 0.8333, 0.4432], ["Si", 0.5, 0.3333, 0.4432], ["Si", 0.6667, 0.6667, 0.4432], ["Si", 0.8333, 0.0, 0.4432], ["Si", 0.6667, 0.1667, 0.4432], ["Si", 0.8333, 0.5, 0.4432], ["Si", 0.0, 0.8333, 0.4432], ["Si", 0.0, 0.3333, 0.4432], ["C", 1.0, 0.5, 0.4292], ["C", 0.1667, 0.8333, 0.4292], ["C", 0.0, 0.0, 0.4292], ["C", 0.1667, 0.3333, 0.4292], ["C", 0.3333, 0.6667, 0.4292], ["C", 0.3333, 0.1667, 0.4292], ["C", 0.5, 0.5, 0.4292], ["C", 0.6667, 0.8333, 0.4292], ["C", 0.5, 1.0, 0.4292], ["C", 0.6667, 0.3333, 0.4292], ["C", 0.8333, 0.6667, 0.4292], ["C", 0.8333, 0.1667, 0.4292], ["Si", 1.0, 0.5, 0.387], ["Si", 0.1667, 0.8333, 0.387], ["Si", 0.0, 0.0, 0.387], ["Si", 0.1667, 0.3333, 0.387], ["Si", 0.3333, 0.6667, 0.387], ["Si", 0.3333, 0.1667, 0.387], ["Si", 0.5, 0.5, 0.387], ["Si", 0.6667, 0.8333, 0.387], ["Si", 0.5, 1.0, 0.387], ["Si", 0.6667, 0.3333, 0.387], ["Si", 0.8333, 0.6667, 0.387], ["Si", 0.8333, 0.1667, 0.387], ["C", 0.1667, 0.6667, 0.3729], ["C", 0.3333, 0.0, 0.3729], ["C", 0.1667, 0.1667, 0.3729], ["C", 0.3333, 0.5, 0.3729], ["C", 0.5, 0.8333, 0.3729], ["C", 0.5, 0.3333, 0.3729], ["C", 0.6667, 0.6667, 0.3729], ["C", 0.8333, 0.0, 0.3729], ["C", 0.6667, 0.1667, 0.3729], ["C", 0.8333, 0.5, 0.3729], ["C", 0.0, 0.8333, 0.3729], ["C", 0.0, 0.3333, 0.3729], ["H", 0.1667, 0.6667, 0.349], ["H", 0.3333, 0.0, 0.349], ["H", 0.1667, 0.1667, 0.349], ["H", 0.3333, 0.5, 0.349], ["H", 0.5, 0.8333, 0.349], ["H", 0.5, 0.3333, 0.349], ["H", 0.6667, 0.6667, 0.349], ["H", 0.8333, 0.0, 0.349], ["H", 0.6667, 0.1667, 0.349], ["H", 0.8333, 0.5, 0.349], ["H", 0.0, 0.8333, 0.349], ["H", 0.0, 0.3333, 0.349], ["Si", 0.9928, 0.5026, 0.0005], ["Si", 0.1609, 0.8357, 0.9994], ["Si", 0.0062, 0.0071, 0.0018], ["Si", 0.1726, 0.3441, 0.9991], ["Si", 0.3307, 0.6693, 0.9986], ["Si", 0.3386, 0.1733, 0.0021], ["Si", 0.5005, 0.5034, 0.0022], ["Si", 0.6655, 0.8343, 0.9974], ["Si", 0.4994, 0.0001, 0.0001], ["Si", 0.6651, 0.3399, 0.9992], ["Si", 0.8312, 0.669, 0.0035], ["Si", 0.8421, 0.1745, 0.9968], ["C", 0.1636, 0.6693, 0.0126], ["C", 0.3316, 0.0007, 0.0135], ["C", 0.1708, 0.1755, 0.0143], ["C", 0.3342, 0.5064, 0.0142], ["C", 0.5, 0.8339, 0.0135], ["C", 0.5026, 0.3375, 0.0161], ["C", 0.666, 0.6724, 0.0145], ["C", 0.834, 0.0039, 0.0117], ["C", 0.6702, 0.1713, 0.011], ["C", 0.8299, 0.5009, 0.0159], ["C", 0.9994, 0.8374, 0.0153], ["C", 0.0018, 0.3383, 0.0132], ["Si", 0.1663, 0.6672, 0.0557], ["Si", 0.3328, 0.9995, 0.0561], ["Si", 0.1676, 0.1689, 0.0565], ["Si", 0.333, 0.5011, 0.0563], ["Si", 0.5001, 0.8327, 0.0558], ["Si", 0.501, 0.334, 0.0571], ["Si", 0.6662, 0.6681, 0.0566], ["Si", 0.8327, 0.0007, 0.0554], ["Si", 0.668, 0.1678, 0.0551], ["Si", 0.8323, 0.4993, 0.0571], ["Si", 0.0003, 0.8341, 0.057], ["Si", 0.0, 0.3339, 0.0558], ["C", 0.1667, 0.5, 0.0701], ["C", 0.3333, 0.8333, 0.0701], ["C", 0.1667, 1.0, 0.0701], ["C", 0.3333, 0.3333, 0.0701], ["C", 0.5, 0.6667, 0.0701], ["C", 0.5, 0.1667, 0.0701], ["C", 0.6667, 0.5, 0.0701], ["C", 0.8333, 0.8333, 0.0701], ["C", 0.6667, 1.0, 0.0701], ["C", 0.8333, 0.3333, 0.0701], ["C", 0.0, 0.6667, 0.0701], ["C", 0.0, 0.1667, 0.0701], ["Si", 0.1667, 0.5, 0.1124], ["Si", 0.3333, 0.8333, 0.1124], ["Si", 0.1667, 1.0, 0.1124], ["Si", 0.3333, 0.3333, 0.1124], ["Si", 0.5, 0.6667, 0.1124], ["Si", 0.5, 0.1667, 0.1124], ["Si", 0.6667, 0.5, 0.1124], ["Si", 0.8333, 0.8333, 0.1124], ["Si", 0.6667, 1.0, 0.1124], ["Si", 0.8333, 0.3333, 0.1124], ["Si", 0.0, 0.6667, 0.1124], ["Si", 0.0, 0.1667, 0.1124], ["C", 0.1667, 0.6667, 0.1265], ["C", 0.3333, 0.0, 0.1265], ["C", 0.1667, 0.1667, 0.1265], ["C", 0.3333, 0.5, 0.1265], ["C", 0.5, 0.8333, 0.1265], ["C", 0.5, 0.3333, 0.1265], ["C", 0.6667, 0.6667, 0.1265], ["C", 0.8333, 0.0, 0.1265], ["C", 0.6667, 0.1667, 0.1265], ["C", 0.8333, 0.5, 0.1265], ["C", 0.0, 0.8333, 0.1265], ["C", 0.0, 0.3333, 0.1265], ["Si", 0.1667, 0.6667, 0.1686], ["Si", 0.3333, 0.0, 0.1686], ["Si", 0.1667, 0.1667, 0.1686], ["Si", 0.3333, 0.5, 0.1686], ["Si", 0.5, 0.8333, 0.1686], ["Si", 0.5, 0.3333, 0.1686], ["Si", 0.6667, 0.6667, 0.1686], ["Si", 0.8333, 0.0, 0.1686], ["Si", 0.6667, 0.1667, 0.1686], ["Si", 0.8333, 0.5, 0.1686], ["Si", 0.0, 0.8333, 0.1686], ["Si", 0.0, 0.3333, 0.1686], ["C", 1.0, 0.5, 0.1826], ["C", 0.1667, 0.8333, 0.1826], ["C", 0.0, 0.0, 0.1826], ["C", 0.1667, 0.3333, 0.1826], ["C", 0.3333, 0.6667, 0.1826], ["C", 0.3333, 0.1667, 0.1826], ["C", 0.5, 0.5, 0.1826], ["C", 0.6667, 0.8333, 0.1826], ["C", 0.5, 1.0, 0.1826], ["C", 0.6667, 0.3333, 0.1826], ["C", 0.8333, 0.6667, 0.1826], ["C", 0.8333, 0.1667, 0.1826], ["Si", 1.0, 0.5, 0.2248], ["Si", 0.1667, 0.8333, 0.2248], ["Si", 0.0, 0.0, 0.2248], ["Si", 0.1667, 0.3333, 0.2248], ["Si", 0.3333, 0.6667, 0.2248], ["Si", 0.3333, 0.1667, 0.2248], ["Si", 0.5, 0.5, 0.2248], ["Si", 0.6667, 0.8333, 0.2248], ["Si", 0.5, 1.0, 0.2248], ["Si", 0.6667, 0.3333, 0.2248], ["Si", 0.8333, 0.6667, 0.2248], ["Si", 0.8333, 0.1667, 0.2248], ["C", 0.1667, 0.6667, 0.2389], ["C", 0.3333, 0.0, 0.2389], ["C", 0.1667, 0.1667, 0.2389], ["C", 0.3333, 0.5, 0.2389], ["C", 0.5, 0.8333, 0.2389], ["C", 0.5, 0.3333, 0.2389], ["C", 0.6667, 0.6667, 0.2389], ["C", 0.8333, 0.0, 0.2389], ["C", 0.6667, 0.1667, 0.2389], ["C", 0.8333, 0.5, 0.2389], ["C", 0.0, 0.8333, 0.2389], ["C", 0.0, 0.3333, 0.2389], ["H", 0.1667, 0.6667, 0.2628], ["H", 0.3333, 0.0, 0.2628], ["H", 0.1667, 0.1667, 0.2628], ["H", 0.3333, 0.5, 0.2628], ["H", 0.5, 0.8333, 0.2628], ["H", 0.5, 0.3333, 0.2628], ["H", 0.6667, 0.6667, 0.2628], ["H", 0.8333, 0.0, 0.2628], ["H", 0.6667, 0.1667, 0.2628], ["H", 0.8333, 0.5, 0.2628], ["H", 0.0, 0.8333, 0.2628], ["H", 0.0, 0.3333, 0.2628], ["Si", 0.6497, 0.6709, 0.6641], ["N", 0.1797, 0.4759, 0.6999], ["N", 0.913, 0.8405, 0.9222], ["O", 0.0628, 0.387, 0.7942], ["Si", 0.8951, 0.7881, 0.731], ["O", 0.0218, 0.4992, 0.7467], ["O", 0.1104, 0.4075, 0.8529], ["O", 0.8785, 0.1926, 0.9595], ["O", 0.384, 0.7502, 0.8473], ["O", 0.631, 0.453, 0.8823], ["O", 0.2785, 0.0984, 0.7755], ["Si", 0.9281, 0.6925, 0.6841], ["N", 0.7942, 0.8122, 0.8042], ["N", 0.081, 0.8034, 0.8829], ["Si", 0.2187, 0.9751, 0.8841], ["N", 0.1643, 0.2256, 0.8152], ["Al", 0.2349, 0.2021, 0.9067], ["O", 0.1891, 0.3626, 0.646], ["Si", 0.1781, 0.4928, 0.6625], ["N", 0.0159, 0.4788, 0.648], ["O", 0.9975, 0.8728, 0.6994], ["O", 0.1423, 0.7324, 0.8315], ["O", 0.6708, 0.316, 0.8381], ["Al", 0.3224, 0.8376, 0.6672], ["O", 0.6865, 0.5149, 0.7994], ["Si", 0.9037, 0.7173, 0.8955], ["O", 0.8513, 0.1841, 0.6465], ["O", 0.2266, 0.3116, 0.7549], ["O", 0.3813, 0.9526, 0.8085], ["O", 0.0324, 0.0178, 0.9656], ["Si", 0.0363, 0.496, 0.7111], ["O", 0.5997, 0.6832, 0.6974], ["Si", 0.4416, 0.6356, 0.8436], ["O", 0.8172, 0.6348, 0.7129], ["Si", 0.5086, 0.5043, 0.8967], ["Si", 0.9672, 0.8941, 0.7901], ["O", 0.4116, 0.3905, 0.6989], ["O", 0.4674, 0.0204, 0.7542], ["N", 0.337, 0.8415, 0.7054], ["Si", 0.3169, 0.8503, 0.838], ["N", 0.912, 0.0013, 0.8549], ["N", 0.8166, 0.6709, 0.6543], ["N", 0.921, 0.7496, 0.7661], ["Si", 0.0675, 0.9204, 0.9431], ["O", 0.4354, 0.5104, 0.8647], ["O", 0.3085, 0.6567, 0.6485], ["Si", 0.628, 0.7495, 0.7309], ["N", 0.6607, 0.3681, 0.9597], ["O", 0.4942, 0.4853, 0.9662], ["N", 0.358, 0.968, 0.868], ["Si", 0.3524, 0.2315, 0.6845], ["O", 0.6521, 0.6628, 0.9091], ["Al", 0.5152, 0.0245, 0.8913], ["O", 0.6679, 0.8165, 0.6475], ["O", 0.9025, 0.0864, 0.6994], ["Si", 0.7858, 0.8181, 0.8421], ["O", 0.0425, 0.1587, 0.915], ["Si", 0.4875, 0.3431, 0.9498], ["Si", 0.2581, 0.5215, 0.9362], ["Si", 0.0206, 0.0451, 0.6859], ["O", 0.6149, 0.7576, 0.8464], ["O", 0.4931, 0.9762, 0.964], ["O", 0.7593, 0.9535, 0.9061], ["O", 0.3351, 0.5315, 0.8163], ["Si", 0.8257, 0.5203, 0.9501], ["O", 0.2114, 0.0245, 0.9207], ["Si", 0.7376, 0.6628, 0.7817], ["O", 0.9565, 0.4987, 0.9644], ["O", 0.5227, 0.5286, 0.6472], ["N", 0.0733, 0.9287, 0.8217], ["N", 0.4883, 0.9973, 0.6506], ["Si", 0.0252, 0.2802, 0.9388], ["O", 0.828, 0.658, 0.9672], ["Si", 0.4714, 0.9247, 0.727], ["O", 0.8846, 0.441, 0.8731], ["Si", 0.9436, 0.3636, 0.7697], ["O", 0.8647, 0.5746, 0.9162], ["O", 0.6336, 0.2057, 0.8921], ["O", 0.3884, 0.5571, 0.9145], ["Si", 0.0939, 0.0821, 0.8402], ["O", 0.8691, 0.2112, 0.7497], ["Si", 0.5688, 0.1396, 0.6745], ["O", 0.6473, 0.0874, 0.7042], ["Al", 0.2461, 0.3496, 0.7162], ["O", 0.3401, 0.1955, 0.6484], ["Si", 0.171, 0.3913, 0.82], ["N", 0.1811, 0.1633, 0.6986], ["O", 0.1687, 0.826, 0.6485], ["Si", 0.7015, 0.3566, 0.8731], ["N", 0.8499, 0.7094, 0.8575], ["Si", 0.6806, 0.3607, 0.804], ["O", 0.9985, 0.0089, 0.6504], ["O", 0.8862, 0.2124, 0.8828], ["Si", 0.8994, 0.0713, 0.8882], ["Si", 0.9996, 0.3872, 0.8803], ["O", 0.0361, 0.6345, 0.694], ["O", 0.8001, 0.8667, 0.7325], ["Si", 0.8276, 0.1732, 0.7143], ["Si", 0.4125, 0.0721, 0.7824], ["O", 0.4877, 0.8802, 0.9129], ["O", 0.5386, 0.2336, 0.7892], ["N", 0.418, 0.3367, 0.916], ["N", 0.1775, 0.3656, 0.9605], ["N", 0.0856, 0.4301, 0.9153], ["Si", 0.1842, 0.1812, 0.7778], ["N", 0.6463, 0.8285, 0.9581], ["O", 0.4619, 0.1721, 0.6944], ["N", 0.3332, 0.6767, 0.9595], ["O", 0.6124, 0.6353, 0.7572], ["N", 0.8845, 0.3379, 0.6984], ["Si", 0.8604, 0.3314, 0.6612], ["Si", 0.7384, 0.8163, 0.927], ["O", 0.3659, 0.1925, 0.9661], ["O", 0.0223, 0.0408, 0.7709], ["O", 0.8195, 0.3735, 0.7875], ["O", 0.1338, 0.8375, 0.9628], ["Si", 0.4877, 0.836, 0.9469], ["Si", 0.0311, 0.7806, 0.8455], ["N", 0.6881, 0.3017, 0.6535], ["O", 0.5498, 0.838, 0.7396], ["N", 0.1997, 0.1154, 0.8704]]}, "structure_after_r2scan": {"lattice_angstrom": [[9.228, 5.328, 0.0], [-9.228, 5.328, 0.0], [0.0, 0.0, 44.792]], "sites_fractional": [["Si", 0.0045, 0.4976, 0.6102], ["Si", 0.1666, 0.8327, 0.6121], ["Si", 0.9998, 0.9999, 0.6136], ["Si", 0.1694, 0.3341, 0.6097], ["Si", 0.3316, 0.6644, 0.6102], ["Si", 0.3343, 0.1694, 0.6127], ["Si", 0.5039, 0.5018, 0.6108], ["Si", 0.6668, 0.8307, 0.6112], ["Si", 0.4995, 0.9999, 0.6127], ["Si", 0.6672, 0.3241, 0.6144], ["Si", 0.8329, 0.6654, 0.6141], ["Si", 0.836, 0.1651, 0.61], ["C", 0.1673, 0.6668, 0.5968], ["C", 0.3327, 0.0011, 0.5982], ["C", 0.1661, 0.1649, 0.5984], ["C", 0.3368, 0.5009, 0.5968], ["C", 0.4994, 0.832, 0.5985], ["C", 0.5039, 0.3331, 0.5991], ["C", 0.6703, 0.6665, 0.5971], ["C", 0.8339, 0.9975, 0.5982], ["C", 0.6668, 0.163, 0.5974], ["C", 0.8331, 0.4973, 0.6001], ["C", 0.999, 0.8324, 0.5995], ["C", 0.0021, 0.3311, 0.5956], ["Si", 0.1667, 0.6667, 0.5552], ["Si", 0.3331, 0.0004, 0.5561], ["Si", 0.166, 0.1656, 0.5559], ["Si", 0.3341, 0.5005, 0.5551], ["Si", 0.4996, 0.8331, 0.5558], ["Si", 0.5014, 0.333, 0.5562], ["Si", 0.6679, 0.6666, 0.5555], ["Si", 0.8336, 0.9994, 0.5557], ["Si", 0.666, 0.166, 0.5557], ["Si", 0.8325, 0.4993, 0.5565], ["Si", 0.9994, 0.8331, 0.5564], ["Si", 0.0003, 0.3327, 0.5547], ["C", 0.1667, 0.5, 0.5417], ["C", 0.3333, 0.8333, 0.5417], ["C", 0.1667, 1.0, 0.5417], ["C", 0.3333, 0.3333, 0.5417], ["C", 0.5, 0.6667, 0.5417], ["C", 0.5, 0.1667, 0.5417], ["C", 0.6667, 0.5, 0.5417], ["C", 0.8333, 0.8333, 0.5417], ["C", 0.6667, 1.0, 0.5417], ["C", 0.8333, 0.3333, 0.5417], ["C", 0.0, 0.6667, 0.5417], ["C", 0.0, 0.1667, 0.5417], ["Si", 0.1667, 0.5, 0.4994], ["Si", 0.3333, 0.8333, 0.4994], ["Si", 0.1667, 1.0, 0.4994], ["Si", 0.3333, 0.3333, 0.4994], ["Si", 0.5, 0.6667, 0.4994], ["Si", 0.5, 0.1667, 0.4994], ["Si", 0.6667, 0.5, 0.4994], ["Si", 0.8333, 0.8333, 0.4994], ["Si", 0.6667, 1.0, 0.4994], ["Si", 0.8333, 0.3333, 0.4994], ["Si", 0.0, 0.6667, 0.4994], ["Si", 0.0, 0.1667, 0.4994], ["C", 0.1667, 0.6667, 0.4853], ["C", 0.3333, 0.0, 0.4853], ["C", 0.1667, 0.1667, 0.4853], ["C", 0.3333, 0.5, 0.4853], ["C", 0.5, 0.8333, 0.4853], ["C", 0.5, 0.3333, 0.4853], ["C", 0.6667, 0.6667, 0.4853], ["C", 0.8333, 0.0, 0.4853], ["C", 0.6667, 0.1667, 0.4853], ["C", 0.8333, 0.5, 0.4853], ["C", 0.0, 0.8333, 0.4853], ["C", 0.0, 0.3333, 0.4853], ["Si", 0.1667, 0.6667, 0.4432], ["Si", 0.3333, 0.0, 0.4432], ["Si", 0.1667, 0.1667, 0.4432], ["Si", 0.3333, 0.5, 0.4432], ["Si", 0.5, 0.8333, 0.4432], ["Si", 0.5, 0.3333, 0.4432], ["Si", 0.6667, 0.6667, 0.4432], ["Si", 0.8333, 0.0, 0.4432], ["Si", 0.6667, 0.1667, 0.4432], ["Si", 0.8333, 0.5, 0.4432], ["Si", 0.0, 0.8333, 0.4432], ["Si", 0.0, 0.3333, 0.4432], ["C", 1.0, 0.5, 0.4292], ["C", 0.1667, 0.8333, 0.4292], ["C", 0.0, 0.0, 0.4292], ["C", 0.1667, 0.3333, 0.4292], ["C", 0.3333, 0.6667, 0.4292], ["C", 0.3333, 0.1667, 0.4292], ["C", 0.5, 0.5, 0.4292], ["C", 0.6667, 0.8333, 0.4292], ["C", 0.5, 1.0, 0.4292], ["C", 0.6667, 0.3333, 0.4292], ["C", 0.8333, 0.6667, 0.4292], ["C", 0.8333, 0.1667, 0.4292], ["Si", 1.0, 0.5, 0.387], ["Si", 0.1667, 0.8333, 0.387], ["Si", 0.0, 0.0, 0.387], ["Si", 0.1667, 0.3333, 0.387], ["Si", 0.3333, 0.6667, 0.387], ["Si", 0.3333, 0.1667, 0.387], ["Si", 0.5, 0.5, 0.387], ["Si", 0.6667, 0.8333, 0.387], ["Si", 0.5, 1.0, 0.387], ["Si", 0.6667, 0.3333, 0.387], ["Si", 0.8333, 0.6667, 0.387], ["Si", 0.8333, 0.1667, 0.387], ["C", 0.1667, 0.6667, 0.3729], ["C", 0.3333, 0.0, 0.3729], ["C", 0.1667, 0.1667, 0.3729], ["C", 0.3333, 0.5, 0.3729], ["C", 0.5, 0.8333, 0.3729], ["C", 0.5, 0.3333, 0.3729], ["C", 0.6667, 0.6667, 0.3729], ["C", 0.8333, 0.0, 0.3729], ["C", 0.6667, 0.1667, 0.3729], ["C", 0.8333, 0.5, 0.3729], ["C", 0.0, 0.8333, 0.3729], ["C", 0.0, 0.3333, 0.3729], ["H", 0.1667, 0.6667, 0.349], ["H", 0.3333, 0.0, 0.349], ["H", 0.1667, 0.1667, 0.349], ["H", 0.3333, 0.5, 0.349], ["H", 0.5, 0.8333, 0.349], ["H", 0.5, 0.3333, 0.349], ["H", 0.6667, 0.6667, 0.349], ["H", 0.8333, 0.0, 0.349], ["H", 0.6667, 0.1667, 0.349], ["H", 0.8333, 0.5, 0.349], ["H", 0.0, 0.8333, 0.349], ["H", 0.0, 0.3333, 0.349], ["Si", 0.9916, 0.4998, 0.0006], ["Si", 0.1598, 0.8332, 0.9995], ["Si", 0.0047, 0.0038, 0.0016], ["Si", 0.1709, 0.3409, 0.9991], ["Si", 0.329, 0.6663, 0.9985], ["Si", 0.3369, 0.17, 0.0021], ["Si", 0.4988, 0.5001, 0.002], ["Si", 0.6641, 0.8315, 0.9974], ["Si", 0.4978, 0.9971, 0.9998], ["Si", 0.6636, 0.3368, 0.9993], ["Si", 0.8303, 0.6664, 0.0033], ["Si", 0.8412, 0.1718, 0.9968], ["C", 0.1626, 0.6669, 0.0127], ["C", 0.3309, 0.9984, 0.0135], ["C", 0.1692, 0.1724, 0.0142], ["C", 0.3333, 0.5039, 0.0142], ["C", 0.4988, 0.8317, 0.0135], ["C", 0.5009, 0.3348, 0.0161], ["C", 0.6648, 0.6692, 0.0143], ["C", 0.8331, 0.0013, 0.0117], ["C", 0.6688, 0.1684, 0.0108], ["C", 0.829, 0.4987, 0.0159], ["C", 0.998, 0.8348, 0.0154], ["C", 0.0007, 0.3361, 0.0133], ["Si", 0.166, 0.6667, 0.0556], ["Si", 0.3326, 0.999, 0.056], ["Si", 0.1674, 0.1684, 0.0563], ["Si", 0.3329, 0.5007, 0.0562], ["Si", 0.4998, 0.8322, 0.0557], ["Si", 0.5008, 0.3337, 0.0571], ["Si", 0.6659, 0.6676, 0.0564], ["Si", 0.8325, 0.0001, 0.0553], ["Si", 0.6677, 0.1673, 0.055], ["Si", 0.832, 0.4989, 0.057], ["Si", 0.9999, 0.8335, 0.0569], ["Si", 0.9998, 0.3335, 0.0557], ["C", 0.1667, 0.5, 0.0701], ["C", 0.3333, 0.8333, 0.0701], ["C", 0.1667, 1.0, 0.0701], ["C", 0.3333, 0.3333, 0.0701], ["C", 0.5, 0.6667, 0.0701], ["C", 0.5, 0.1667, 0.0701], ["C", 0.6667, 0.5, 0.0701], ["C", 0.8333, 0.8333, 0.0701], ["C", 0.6667, 1.0, 0.0701], ["C", 0.8333, 0.3333, 0.0701], ["C", 0.0, 0.6667, 0.0701], ["C", 0.0, 0.1667, 0.0701], ["Si", 0.1667, 0.5, 0.1124], ["Si", 0.3333, 0.8333, 0.1124], ["Si", 0.1667, 1.0, 0.1124], ["Si", 0.3333, 0.3333, 0.1124], ["Si", 0.5, 0.6667, 0.1124], ["Si", 0.5, 0.1667, 0.1124], ["Si", 0.6667, 0.5, 0.1124], ["Si", 0.8333, 0.8333, 0.1124], ["Si", 0.6667, 1.0, 0.1124], ["Si", 0.8333, 0.3333, 0.1124], ["Si", 0.0, 0.6667, 0.1124], ["Si", 0.0, 0.1667, 0.1124], ["C", 0.1667, 0.6667, 0.1265], ["C", 0.3333, 0.0, 0.1265], ["C", 0.1667, 0.1667, 0.1265], ["C", 0.3333, 0.5, 0.1265], ["C", 0.5, 0.8333, 0.1265], ["C", 0.5, 0.3333, 0.1265], ["C", 0.6667, 0.6667, 0.1265], ["C", 0.8333, 0.0, 0.1265], ["C", 0.6667, 0.1667, 0.1265], ["C", 0.8333, 0.5, 0.1265], ["C", 0.0, 0.8333, 0.1265], ["C", 0.0, 0.3333, 0.1265], ["Si", 0.1667, 0.6667, 0.1686], ["Si", 0.3333, 0.0, 0.1686], ["Si", 0.1667, 0.1667, 0.1686], ["Si", 0.3333, 0.5, 0.1686], ["Si", 0.5, 0.8333, 0.1686], ["Si", 0.5, 0.3333, 0.1686], ["Si", 0.6667, 0.6667, 0.1686], ["Si", 0.8333, 0.0, 0.1686], ["Si", 0.6667, 0.1667, 0.1686], ["Si", 0.8333, 0.5, 0.1686], ["Si", 0.0, 0.8333, 0.1686], ["Si", 0.0, 0.3333, 0.1686], ["C", 1.0, 0.5, 0.1826], ["C", 0.1667, 0.8333, 0.1826], ["C", 0.0, 0.0, 0.1826], ["C", 0.1667, 0.3333, 0.1826], ["C", 0.3333, 0.6667, 0.1826], ["C", 0.3333, 0.1667, 0.1826], ["C", 0.5, 0.5, 0.1826], ["C", 0.6667, 0.8333, 0.1826], ["C", 0.5, 1.0, 0.1826], ["C", 0.6667, 0.3333, 0.1826], ["C", 0.8333, 0.6667, 0.1826], ["C", 0.8333, 0.1667, 0.1826], ["Si", 1.0, 0.5, 0.2248], ["Si", 0.1667, 0.8333, 0.2248], ["Si", 0.0, 0.0, 0.2248], ["Si", 0.1667, 0.3333, 0.2248], ["Si", 0.3333, 0.6667, 0.2248], ["Si", 0.3333, 0.1667, 0.2248], ["Si", 0.5, 0.5, 0.2248], ["Si", 0.6667, 0.8333, 0.2248], ["Si", 0.5, 1.0, 0.2248], ["Si", 0.6667, 0.3333, 0.2248], ["Si", 0.8333, 0.6667, 0.2248], ["Si", 0.8333, 0.1667, 0.2248], ["C", 0.1667, 0.6667, 0.2389], ["C", 0.3333, 0.0, 0.2389], ["C", 0.1667, 0.1667, 0.2389], ["C", 0.3333, 0.5, 0.2389], ["C", 0.5, 0.8333, 0.2389], ["C", 0.5, 0.3333, 0.2389], ["C", 0.6667, 0.6667, 0.2389], ["C", 0.8333, 0.0, 0.2389], ["C", 0.6667, 0.1667, 0.2389], ["C", 0.8333, 0.5, 0.2389], ["C", 0.0, 0.8333, 0.2389], ["C", 0.0, 0.3333, 0.2389], ["H", 0.1667, 0.6667, 0.2628], ["H", 0.3333, 0.0, 0.2628], ["H", 0.1667, 0.1667, 0.2628], ["H", 0.3333, 0.5, 0.2628], ["H", 0.5, 0.8333, 0.2628], ["H", 0.5, 0.3333, 0.2628], ["H", 0.6667, 0.6667, 0.2628], ["H", 0.8333, 0.0, 0.2628], ["H", 0.6667, 0.1667, 0.2628], ["H", 0.8333, 0.5, 0.2628], ["H", 0.0, 0.8333, 0.2628], ["H", 0.0, 0.3333, 0.2628], ["Si", 0.6457, 0.6664, 0.6641], ["N", 0.175, 0.4691, 0.6999], ["N", 0.9102, 0.8346, 0.9221], ["O", 0.0558, 0.3758, 0.7942], ["Si", 0.888, 0.7795, 0.731], ["O", 0.0162, 0.4895, 0.7469], ["O", 0.1046, 0.3967, 0.8526], ["O", 0.8779, 0.1877, 0.9596], ["O", 0.3765, 0.7384, 0.8474], ["O", 0.6277, 0.4454, 0.8826], ["O", 0.2717, 0.0869, 0.7749], ["Si", 0.9199, 0.6834, 0.6841], ["N", 0.7897, 0.8024, 0.8043], ["N", 0.0751, 0.7954, 0.8828], ["Si", 0.213, 0.9659, 0.8839], ["N", 0.1599, 0.216, 0.8148], ["Al", 0.2318, 0.1951, 0.9063], ["O", 0.1866, 0.3599, 0.646], ["Si", 0.1747, 0.489, 0.6626], ["N", 0.013, 0.4747, 0.6481], ["O", 0.9904, 0.8651, 0.6995], ["O", 0.1346, 0.7203, 0.8318], ["O", 0.6653, 0.3079, 0.8381], ["Al", 0.3202, 0.8345, 0.6673], ["O", 0.6799, 0.5046, 0.799], ["Si", 0.8973, 0.7093, 0.8955], ["O", 0.8499, 0.1812, 0.6464], ["O", 0.2203, 0.3013, 0.7546], ["O", 0.3731, 0.9396, 0.8082], ["O", 0.0309, 0.0122, 0.9655], ["Si", 0.0313, 0.4884, 0.7113], ["O", 0.5931, 0.6771, 0.6972], ["Si", 0.4362, 0.6258, 0.8434], ["O", 0.808, 0.6267, 0.7126], ["Si", 0.505, 0.4966, 0.8966], ["Si", 0.9624, 0.8841, 0.7901], ["O", 0.4074, 0.3839, 0.699], ["O", 0.4631, 0.0118, 0.7541], ["N", 0.3266, 0.8323, 0.7055], ["Si", 0.3093, 0.8386, 0.838], ["N", 0.9072, 0.9931, 0.8548], ["N", 0.8122, 0.6658, 0.6542], ["N", 0.9145, 0.7403, 0.7658], ["Si", 0.065, 0.914, 0.943], ["O", 0.431, 0.5012, 0.8647], ["O", 0.3052, 0.6532, 0.6485], ["Si", 0.6206, 0.74, 0.731], ["N", 0.6593, 0.365, 0.9598], ["O", 0.4911, 0.4797, 0.9661], ["N", 0.3516, 0.9571, 0.8679], ["Si", 0.3486, 0.2254, 0.6845], ["O", 0.6507, 0.6554, 0.909], ["Al", 0.5093, 0.0152, 0.8909], ["O", 0.6651, 0.8124, 0.6475], ["O", 0.8961, 0.0772, 0.699], ["Si", 0.7801, 0.8097, 0.8421], ["O", 0.0398, 0.1521, 0.9149], ["Si", 0.4857, 0.338, 0.9497], ["Si", 0.2561, 0.5165, 0.9361], ["Si", 0.0159, 0.0379, 0.6858], ["O", 0.6089, 0.7491, 0.8462], ["O", 0.4904, 0.971, 0.9639], ["O", 0.7553, 0.9457, 0.906], ["O", 0.33, 0.5213, 0.8161], ["Si", 0.8243, 0.5151, 0.9501], ["O", 0.2082, 0.0169, 0.9206], ["Si", 0.732, 0.6536, 0.7817], ["O", 0.9547, 0.4935, 0.9646], ["O", 0.5184, 0.5252, 0.6471], ["N", 0.068, 0.9184, 0.8216], ["N", 0.4862, 0.9934, 0.6506], ["Si", 0.0235, 0.2747, 0.9386], ["O", 0.828, 0.6538, 0.9671], ["Si", 0.4615, 0.9134, 0.7271], ["O", 0.8793, 0.4313, 0.8731], ["Si", 0.9368, 0.3535, 0.7698], ["O", 0.8626, 0.5681, 0.9163], ["O", 0.6273, 0.1962, 0.8918], ["O", 0.3868, 0.5516, 0.9145], ["Si", 0.0894, 0.0724, 0.8399], ["O", 0.8635, 0.2019, 0.7495], ["Si", 0.5655, 0.1353, 0.6745], ["O", 0.643, 0.0811, 0.7039], ["Al", 0.2409, 0.3419, 0.7161], ["O", 0.3404, 0.192, 0.6484], ["Si", 0.1658, 0.3809, 0.8197], ["N", 0.1767, 0.1566, 0.698], ["O", 0.1679, 0.8224, 0.6483], ["Si", 0.6964, 0.3481, 0.873], ["N", 0.8438, 0.7012, 0.8576], ["Si", 0.673, 0.3503, 0.8039], ["O", 0.9952, 0.0019, 0.6502], ["O", 0.8827, 0.2046, 0.8833], ["Si", 0.8955, 0.063, 0.888], ["Si", 0.9956, 0.379, 0.8802], ["O", 0.0273, 0.6256, 0.6945], ["O", 0.7923, 0.8576, 0.7324], ["Si", 0.8222, 0.165, 0.7142], ["Si", 0.4053, 0.0607, 0.7824], ["O", 0.4845, 0.8726, 0.9126], ["O", 0.5302, 0.2221, 0.7897], ["N", 0.4144, 0.3299, 0.916], ["N", 0.1748, 0.3616, 0.9605], ["N", 0.0842, 0.4234, 0.9149], ["Si", 0.1785, 0.171, 0.7775], ["N", 0.6436, 0.8235, 0.958], ["O", 0.4583, 0.1665, 0.6946], ["N", 0.3315, 0.6722, 0.9594], ["O", 0.6062, 0.6262, 0.7572], ["N", 0.8802, 0.3302, 0.6985], ["Si", 0.8574, 0.3268, 0.6613], ["Si", 0.7352, 0.8094, 0.927], ["O", 0.3651, 0.1875, 0.9661], ["O", 0.0162, 0.031, 0.7709], ["O", 0.8111, 0.3614, 0.7873], ["O", 0.1327, 0.8333, 0.9629], ["Si", 0.4851, 0.8309, 0.9468], ["Si", 0.0242, 0.7705, 0.8455], ["N", 0.6853, 0.2971, 0.6534], ["O", 0.5398, 0.8263, 0.7395], ["N", 0.1959, 0.1072, 0.8702]]}, "definitions": "The barrier for holes is the channel's valence edge less the insulator's, and that for electrons is the insulator's conduction edge less the channel's. By our own rule, the glass's valence edge passes over one filled level for every 20 anions, which in oxides usually puts it 0.2 to 0.7 eV under the highest, and with nitrogen can put it further. Its conduction edge passes over up to as many empty levels that are spread over fewer than ten atoms.", "run_times": ["r²SCAN and HSE06 on the channel's crystal (8 atoms): 8 s on 16 vCPUs (Intel Xeon).", "melt, quench and vibrations of the glass with PET-MAD, 6 runs (121 atoms): 1,968 to 2,342 s each on 4 vCPUs (AMD EPYC).", "r²SCAN relaxation of the glass in the DFT code, 6 runs (121 atoms): 79 to 375 s each on 16 vCPUs (AMD EPYC, Intel Xeon).", "levels of the glass in the DFT code, once with HSE06 and twice with dielectric-dependent PBE0, 6 runs (121 atoms): 205 to 461 s each on 16 vCPUs (AMD EPYC, Intel Xeon).", "melt and quench of the insulator on the channel with PET-MAD, 10 runs (289 atoms): 1,358 to 1,870 s each on 16 vCPUs (AMD EPYC).", "r²SCAN relaxation of the stack in the DFT code, 10 runs (385 atoms): 147 to 444 s each on 16 vCPUs (AMD EPYC, Intel Xeon)."]}